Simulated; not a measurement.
{"material": "RuAl(110) on Nb-ended NbB₂(0001) (aluminium diboride structure)", "family": "metal films on borides", "design": {"metal": "RuAl(110)", "substrate": "NbB2(0001):Nb"}, "interface": "RuAl(110) on Nb-ended NbB₂(0001) (aluminium diboride structure)", "metal_structure": "caesium chloride", "model": "A clean film on a clean face, at 0 K. It is strained to a common cell with at least six of its atoms to a layer, and never to a smaller one or a multiple of that, even where the two lattices match, so it usually meets the face at many different sites. The work of adhesion is the work to part them, or twice the metal's surface energy if that is less. The contact angle follows from it by the Young–Dupré equation.", "method": "r²SCAN+rVV10 with PAW at 450 eV, in the DFT code. The learned potential PET-MAD searched for the face's reconstruction and the film's placing, and DFT relaxed the lowest that it found, with the ceramic's lower half held and the film's outer layers rigid. There is no dipole correction. Each material's crystal and surface energy, and an insulator's band edges, were calculated once beforehand, and aren't among this design's timed runs.", "check_against_measurements": {"summary": "The work of adhesion was compared with published wetting, mostly read at second hand (Samsonov 1973, Passerone 2006 and 2007, and others). Nearly all is of liquid drops, whose works were divided by 0.78, the median ratio of the liquids' measured tensions to the calculated surface energies. On 18 pairs, changes were 1.21 J/m² off, against 1.36 for predicting none. All 18 were calculated to wet fully, though 13 were measured at over 90°, perhaps on oxidised faces. Each value is then twice the metal's surface energy, whatever the substrate. With one disputed pair, Cu on TiB₂, the method is no better than predicting no change. The height is unchecked. Those pairs are all on TiB₂, ZrB₂ and HfB₂, so the other borides are unchecked, as are films of Sb, Bi and compounds.", "properties": {"work of adhesion": {"bar": "missed, with an error in a change of 1.21 J/m² where at most 0.45 was allowed, and 55% of signs right where 80% were needed", "least_change_taken_as_resolved": "1.3 J/m²"}}}, "known_limit": "The work to part is the strained film's, while the metal's surface energy is the unstrained one. The contact angle, the cap on the work of adhesion and any interface energy therefore mix the two, and may be biased where the strain changes the film's area by over 5%, as it does in this cell. The size of that bias wasn't calculated.", "warnings": ["The film is perfectly ordered, and none of its elements is let gather at a face. Its contact angle is only formal."], "work_of_adhesion_J_per_m2": 5.22, "work_to_part_J_per_m2": 5.22, "work_to_part_before_sides_relax_J_per_m2": 5.56, "work_to_part_by_PET_MAD_J_per_m2": 4.7, "given_back_as_sides_relax_J_per_m2": {"film": 0.21, "ceramic": 0.13}, "contact_angle_degrees": 21, "metal_surface_energy_J_per_m2": 2.7, "ceramic_surface_energy_mean_of_both_faces_J_per_m2": 3.32, "first_layer_above_highest_ceramic_atom_angstrom": 2.26, "first_layer_to_nearest_ceramic_atom": {"Al–B": {"least_angstrom": 3.97, "mean_angstrom": 4.11, "film_atoms": 6, "film_atoms_near_the_least": 6, "near_means_within_angstrom": 0.35}, "Al–Nb": {"least_angstrom": 2.63, "mean_angstrom": 2.76, "film_atoms": 6, "film_atoms_near_the_least": 6, "near_means_within_angstrom": 0.35}, "Ru–B": {"least_angstrom": 3.78, "mean_angstrom": 3.88, "film_atoms": 6, "film_atoms_near_the_least": 6, "near_means_within_angstrom": 0.35}, "Ru–Nb": {"least_angstrom": 2.39, "mean_angstrom": 2.54, "film_atoms": 6, "film_atoms_near_the_least": 6, "near_means_within_angstrom": 0.35}}, "in_the_top_angstrom_of_a_cell_of_the_bare_face": "1 Nb", "area_angstrom2": 83.2, "film_principal_strains": [0.0627, 0.0412], "angle_as_laid_between_film_shortest_in_plane_bond_and_face_shortest_repeat_degrees": 19.1, "k_mesh": [5, 2, 1], "crystals": ["RuAl is indexed in Pm-3m, with a = 2.977 Å, as DFT relaxed it. It started from the Crystallography Open Database's entry 1527371, which PET-MAD relaxed first."], "structure_relaxed_by_PET_MAD": {"cell_angstrom": [[-0.0, 5.369, 0.0], [-15.499, 0.0, 0.0], [0.0, 0.0, 27.753]], "elements": ["B", "B", "B", "B", "B", "B", "B", "B", "B", "B", "B", "B", "B", "B", "B", "B", "B", "B", "B", "B", "Nb", "Nb", "Nb", "Nb", "Nb", "Nb", "Nb", "Nb", "Nb", "Nb", "B", "B", "B", "B", "B", "B", "B", "B", "B", "B", "B", "B", "B", "B", "B", "B", "B", "B", "B", "B", "Nb", "Nb", "Nb", "Nb", "Nb", "Nb", "Nb", "Nb", "Nb", "Nb", "B", "B", "B", "B", "B", "B", "B", "B", "B", "B", "B", "B", "B", "B", "B", "B", "B", "B", "B", "B", "Nb", "Nb", "Nb", "Nb", "Nb", "Nb", "Nb", "Nb", "Nb", "Nb", "Al", "Al", "Al", "Al", "Al", "Al", "Ru", "Ru", "Ru", "Ru", "Ru", "Ru", "Al", "Al", "Al", "Al", "Al", "Al", "Ru", "Ru", "Ru", "Ru", "Ru", "Ru", "Al", "Al", "Al", "Al", "Al", "Al", "Ru", "Ru", "Ru", "Ru", "Ru", "Ru", "Al", "Al", "Al", "Al", "Al", "Al", "Ru", "Ru", "Ru", "Ru", "Ru", "Ru"], "positions_angstrom": [[-12.399, 1.789, 5.5], [-13.949, 4.474, 5.5], [-9.299, 1.789, 5.5], [-10.849, 4.474, 5.5], [-6.2, 1.789, 5.5], [-7.75, 4.474, 5.5], [-3.1, 1.789, 5.5], [-4.65, 4.474, 5.5], [-0.0, 1.789, 5.5], [-1.55, 4.474, 5.5], [-10.849, 0.894, 5.5], [-12.399, 3.579, 5.5], [-7.749, 0.894, 5.5], [-9.299, 3.579, 5.5], [-4.65, 0.894, 5.5], [-6.199, 3.579, 5.5], [-1.55, 0.894, 5.5], [-3.1, 3.579, 5.5], [-13.949, 0.894, 5.5], [0.0, 3.579, 5.5], [-12.399, 5.368, 7.157], [-13.949, 2.684, 7.157], [-9.299, 5.368, 7.157], [-10.849, 2.684, 7.157], [-6.199, 5.368, 7.157], [-7.749, 2.684, 7.157], [-3.1, 5.368, 7.157], [-4.65, 2.684, 7.157], [-0.0, 5.368, 7.157], [-1.55, 2.684, 7.157], [-12.399, 1.79, 8.788], [-13.949, 4.474, 8.788], [-9.299, 1.79, 8.788], [-10.849, 4.474, 8.788], [-6.199, 1.79, 8.788], [-7.749, 4.474, 8.788], [-3.1, 1.79, 8.788], [-4.65, 4.474, 8.788], [0.0, 1.79, 8.788], [-1.55, 4.474, 8.788], [-10.849, 0.895, 8.788], [-12.399, 3.579, 8.788], [-7.749, 0.895, 8.788], [-9.299, 3.579, 8.788], [-4.65, 0.895, 8.788], [-6.199, 3.579, 8.788], [-1.55, 0.895, 8.788], [-3.1, 3.579, 8.788], [-13.949, 0.895, 8.788], [0.0, 3.579, 8.788], [-12.4, -0.006, 10.472], [-13.947, 2.673, 10.467], [-9.296, 0.005, 10.467], [-10.849, 2.685, 10.467], [-6.197, 0.015, 10.462], [-7.745, 2.696, 10.468], [-3.098, 0.005, 10.455], [-4.647, 2.697, 10.458], [0.001, -0.011, 10.46], [-1.546, 2.68, 10.456], [-12.401, 1.78, 12.134], [-13.95, 4.453, 12.178], [-9.301, 1.797, 12.155], [-10.848, 4.47, 12.141], [-6.185, 1.823, 12.14], [-7.741, 4.491, 12.142], [-3.092, 1.798, 12.14], [-4.649, 4.503, 12.124], [-0.006, 1.756, 12.144], [-1.555, 4.458, 12.127], [-10.84, 0.897, 12.15], [-12.402, 3.57, 12.157], [-7.742, 0.912, 12.13], [-9.299, 3.586, 12.139], [-4.641, 0.928, 12.136], [-6.196, 3.606, 12.172], [-1.558, 0.882, 12.138], [-3.092, 3.591, 12.125], [-13.964, 0.867, 12.145], [-15.495, 3.548, 12.132], [-12.363, 5.4, 13.708], [-13.938, 2.61, 13.718], [-9.27, 5.357, 13.712], [-10.864, 2.693, 13.746], [-6.194, 5.446, 13.709], [-7.773, 2.685, 13.725], [-3.132, 5.371, 13.714], [-4.604, 2.74, 13.735], [-0.048, 5.304, 13.748], [-1.522, 2.672, 13.723], [-12.623, 4.792, 16.278], [-10.056, 6.632, 16.125], [-15.256, 8.585, 16.137], [-20.363, 4.675, 16.119], [-17.78, 6.628, 16.131], [-22.959, 8.392, 16.318], [-12.572, 7.552, 15.931], [-10.053, 3.952, 15.912], [-15.028, 5.95, 16.011], [-20.549, 7.295, 15.984], [-17.812, 3.945, 15.894], [-23.041, 5.645, 15.911], [-13.861, 6.675, 18.165], [-11.329, 8.412, 18.116], [-16.509, 4.864, 18.093], [-21.722, 6.553, 18.151], [-19.087, 8.377, 18.088], [-24.26, 4.818, 18.123], [-11.308, 5.726, 18.15], [-24.29, 7.497, 18.157], [-13.944, 3.956, 18.146], [-19.089, 5.706, 18.103], [-16.504, 7.538, 18.105], [-21.644, 3.908, 18.148], [-12.628, 4.824, 20.148], [-10.045, 6.614, 20.148], [-15.211, 8.404, 20.148], [-20.378, 4.824, 20.148], [-17.794, 6.614, 20.148], [-22.961, 8.404, 20.148], [-12.628, 7.509, 20.148], [-10.045, 3.93, 20.148], [-15.211, 5.719, 20.148], [-20.378, 7.509, 20.148], [-17.794, 3.93, 20.148], [-22.961, 5.719, 20.148], [-13.92, 6.614, 22.253], [-11.337, 8.404, 22.253], [-16.503, 4.824, 22.253], [-21.669, 6.614, 22.253], [-19.086, 8.404, 22.253], [-24.252, 4.824, 22.253], [-11.337, 5.719, 22.253], [-24.252, 7.509, 22.253], [-13.92, 3.93, 22.253], [-19.086, 5.719, 22.253], [-16.503, 7.509, 22.253], [-21.669, 3.93, 22.253]]}, "structure_relaxed_by_DFT": {"cell_angstrom": [[-0.0, 5.369, 0.0], [-15.499, 0.0, 0.0], [0.0, 0.0, 27.753]], "elements": ["B", "B", "B", "B", "B", "B", "B", "B", "B", "B", "B", "B", "B", "B", "B", "B", "B", "B", "B", "B", "Nb", "Nb", "Nb", "Nb", "Nb", "Nb", "Nb", "Nb", "Nb", "Nb", "B", "B", "B", "B", "B", "B", "B", "B", "B", "B", "B", "B", "B", "B", "B", "B", "B", "B", "B", "B", "Nb", "Nb", "Nb", "Nb", "Nb", "Nb", "Nb", "Nb", "Nb", "Nb", "B", "B", "B", "B", "B", "B", "B", "B", "B", "B", "B", "B", "B", "B", "B", "B", "B", "B", "B", "B", "Nb", "Nb", "Nb", "Nb", "Nb", "Nb", "Nb", "Nb", "Nb", "Nb", "Al", "Al", "Al", "Al", "Al", "Al", "Ru", "Ru", "Ru", "Ru", "Ru", "Ru", "Al", "Al", "Al", "Al", "Al", "Al", "Ru", "Ru", "Ru", "Ru", "Ru", "Ru", "Al", "Al", "Al", "Al", "Al", "Al", "Ru", "Ru", "Ru", "Ru", "Ru", "Ru", "Al", "Al", "Al", "Al", "Al", "Al", "Ru", "Ru", "Ru", "Ru", "Ru", "Ru"], "positions_angstrom": [[-12.399, 1.789, 5.5], [-13.949, 4.474, 5.5], [-9.299, 1.789, 5.5], [-10.849, 4.474, 5.5], [-6.2, 1.789, 5.5], [-7.75, 4.474, 5.5], [-3.1, 1.789, 5.5], [-4.65, 4.474, 5.5], [-0.0, 1.789, 5.5], [-1.55, 4.474, 5.5], [-10.849, 0.894, 5.5], [-12.399, 3.579, 5.5], [-7.749, 0.894, 5.5], [-9.299, 3.579, 5.5], [-4.65, 0.894, 5.5], [-6.199, 3.579, 5.5], [-1.55, 0.894, 5.5], [-3.1, 3.579, 5.5], [-13.949, 0.894, 5.5], [0.0, 3.579, 5.5], [-12.399, 5.368, 7.157], [-13.949, 2.684, 7.157], [-9.299, 5.368, 7.157], [-10.849, 2.684, 7.157], [-6.199, 5.368, 7.157], [-7.749, 2.684, 7.157], [-3.1, 5.368, 7.157], [-4.65, 2.684, 7.157], [0.0, 5.368, 7.157], [-1.55, 2.684, 7.157], [-12.399, 1.79, 8.788], [-13.949, 4.474, 8.788], [-9.299, 1.79, 8.788], [-10.849, 4.474, 8.788], [-6.199, 1.79, 8.788], [-7.749, 4.474, 8.788], [-3.1, 1.79, 8.788], [-4.65, 4.474, 8.788], [0.0, 1.79, 8.788], [-1.55, 4.474, 8.788], [-10.849, 0.895, 8.788], [-12.399, 3.579, 8.788], [-7.749, 0.895, 8.788], [-9.299, 3.579, 8.788], [-4.65, 0.895, 8.788], [-6.199, 3.579, 8.788], [-1.55, 0.895, 8.788], [-3.1, 3.579, 8.788], [-13.949, 0.895, 8.788], [0.0, 3.579, 8.788], [-12.406, -0.014, 10.44], [-13.948, 2.672, 10.435], [-9.296, -0.003, 10.436], [-10.851, 2.678, 10.438], [-6.199, 0.005, 10.433], [-7.742, 2.69, 10.44], [-3.093, 0.0, 10.428], [-4.647, 2.692, 10.431], [-0.002, -0.015, 10.431], [-1.555, 2.676, 10.427], [-12.402, 1.775, 12.096], [-13.952, 4.452, 12.146], [-9.304, 1.788, 12.104], [-10.846, 4.46, 12.096], [-6.188, 1.805, 12.112], [-7.741, 4.478, 12.111], [-3.093, 1.793, 12.112], [-4.647, 4.49, 12.088], [-0.0, 1.755, 12.109], [-1.556, 4.455, 12.108], [-10.839, 0.884, 12.101], [-12.403, 3.564, 12.116], [-7.741, 0.897, 12.093], [-9.3, 3.578, 12.096], [-4.648, 0.916, 12.103], [-6.193, 3.59, 12.145], [-1.554, 0.876, 12.111], [-3.092, 3.582, 12.107], [-13.959, 0.865, 12.116], [-15.5, 3.551, 12.093], [-12.343, 5.392, 13.65], [-13.942, 2.611, 13.682], [-9.275, 5.352, 13.681], [-10.864, 2.676, 13.704], [-6.193, 5.428, 13.685], [-7.798, 2.655, 13.652], [-3.14, 5.369, 13.676], [-4.614, 2.72, 13.724], [-0.038, 5.314, 13.736], [-1.514, 2.664, 13.685], [-12.637, 4.822, 16.217], [-10.066, 6.661, 16.05], [-15.287, 8.631, 16.057], [-20.35, 4.666, 16.046], [-17.795, 6.646, 16.066], [-22.964, 8.44, 16.227], [-12.584, 7.574, 15.846], [-10.055, 3.975, 15.852], [-15.049, 5.988, 15.975], [-20.544, 7.299, 15.952], [-17.816, 3.964, 15.836], [-23.051, 5.707, 15.845], [-13.854, 6.678, 18.11], [-11.348, 8.44, 18.052], [-16.53, 4.871, 18.031], [-21.746, 6.595, 18.098], [-19.079, 8.405, 18.028], [-24.258, 4.834, 18.056], [-11.31, 5.752, 18.063], [-24.296, 7.523, 18.064], [-13.956, 3.968, 18.053], [-19.101, 5.729, 18.018], [-16.507, 7.546, 18.02], [-21.649, 3.936, 18.054], [-12.634, 4.843, 20.065], [-10.051, 6.632, 20.065], [-15.217, 8.422, 20.065], [-20.383, 4.843, 20.065], [-17.8, 6.632, 20.065], [-22.966, 8.422, 20.065], [-12.634, 7.527, 20.065], [-10.051, 3.948, 20.065], [-15.217, 5.738, 20.065], [-20.383, 7.527, 20.065], [-17.8, 3.948, 20.065], [-22.966, 5.738, 20.065], [-13.926, 6.632, 22.17], [-11.342, 8.422, 22.17], [-16.509, 4.843, 22.17], [-21.675, 6.632, 22.17], [-19.092, 8.422, 22.17], [-24.258, 4.843, 22.17], [-11.342, 5.738, 22.17], [-24.258, 7.527, 22.17], [-13.926, 3.948, 22.17], [-19.092, 5.738, 22.17], [-16.509, 7.527, 22.17], [-21.675, 3.948, 22.17]]}, "run_times": ["search of a film's placings with PET-MAD (138 atoms): 71 s on 16 vCPUs (AMD EPYC).", "r²SCAN+rVV10 relaxation of a slab, 5 runs (48 to 138 atoms): 41 to 280 s each on 16 vCPUs (Intel Xeon)."]}